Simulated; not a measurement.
{"formula": "LaFeGe2O7", "space_group": "P2_1/c", "property": "band gap and magnetic moments under pressure", "method": {"name": "r²SCAN+U (U = 2.5 eV on Fe), from cells of slightly less and more volume with the shape and atoms relaxed, at 0 K", "program": "dft", "known_error": "In our tests of r²SCAN on nine mostly stiff crystals without moments, the gap's dE/d ln V was on average 1.0 eV from the measured one and its dE/dP 7 meV per GPa, though a soft crystal's error per GPa can be many times that, and those tests say nothing of a magnet's slopes."}, "notes": ["The remaining notes are on the crystal's structure and ground state.", "In our tests on oxides, the gap in r²SCAN with a U missed measured ones by 0.5 eV on average, and was about as often too wide as too narrow.", "r²SCAN+U can choose the wrong magnetic order, or give one to a crystal that really has none."], "caution": "Some of these results are doubtful; see the notes after them.", "values": {"gap_slope_with_pressure_meV_per_GPa": 6.7, "gap_slope_with_log_volume_eV": -0.89, "least_direct_gap_slope_with_log_volume_eV": -0.74, "log_moment_slope_with_log_volume": 0.02, "hydrostatic_bulk_modulus_GPa": 133}, "structure": {"cell": {"a": 7.335, "b": 6.677, "c": 13.113, "beta": 117.28}, "sites": [["La", "4e", 0.239, 0.1467, 0.4764], ["Fe", "4e", 0.2135, 0.1041, 0.7325], ["Ge", "4e", 0.214, 0.6569, 0.4588], ["Ge", "4e", 0.2961, 0.5914, 0.7187], ["O", "4e", 0.0086, 0.6701, 0.9206], ["O", "4e", 0.1556, 0.6856, 0.1863], ["O", "4e", 0.2055, 0.0455, 0.873], ["O", "4e", 0.2195, 0.1048, 0.2786], ["O", "4e", 0.2504, 0.5061, 0.5784], ["O", "4e", 0.4094, 0.6788, 0.9837], ["O", "4e", 0.4385, 0.1275, 0.6985]], "relaxed_in": "r²SCAN+U (U = 2.5 eV on Fe)", "starting_structure": "a calculated one from the Materials Project"}, "ground_state": {"method": "r²SCAN+U", "program": "dft", "energy_above_hull_meV_per_atom": 3, "band_gap_eV": 2.96, "magnetic_order": "antiferromagnetic"}, "notes_on_the_results": {"notes": ["With 2% less and more volume (steps of 0.02 in ln V), and the shape and atoms relaxed, in the same magnetic order, the pressure changes by +2.81 and −2.50 GPa, which is a bulk modulus of 133 GPa. Each 1% of volume changes a by 0.49%, b by 0.23% and c by 0.31%, and the angles too.", "The r²SCAN+U gap changes by +14 meV when squeezed and by −21 meV when stretched, so dE/d ln V is −0.89 eV and dE/dP is 6.7 meV per GPa.", "The least direct gap changes by +13 meV when squeezed and by −17 meV when stretched, so its dE/d ln V is −0.74 eV and its dE/dP is 5.6 meV per GPa.", "The integral of the spin density's size, which is 0.45 μB per atom, changes by −0.04% when squeezed and by +0.04% when stretched, so d ln m/d ln V is 0.02.", "A slope of under 1 eV in the volume is within the method's error, so even its sign is unsure."]}, "run_times": {"this_property": ["r²SCAN+U relaxation in a fixed cell, 11 runs (88 atoms, 36 k-points, spin-polarised): from 3.9 min (4 steps) to 8.7 min (6 steps) on 16 vCPUs (AMD EPYC), summing to 67 min.", "r²SCAN+U single point with band energies, 3 runs (88 atoms, 36 k-points, spin-polarised): from 4.3 min (bands at 73 k-points) to 4.8 min (bands at 74 k-points) on 16 vCPUs (AMD EPYC), summing to 14 min.", "Together these used 21 vCPU-hours."]}}